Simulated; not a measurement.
{"material": "amorphous SiO₂/largely crystalline HfO₂ with an oxide layer of 50% Sn and 50% Zr", "family": "dipole layers between amorphous silica and largely crystalline hafnia", "design": {"dopant": "Zr", "codopant": "Sn", "share": 50}, "added_cations_1e14_per_cm2": {"Sn": 3.63, "Zr": 3.63}, "method": "Learned potentials made this structure. NEP89 quenched the two films, and PET-MAD relaxed them, and then, with every mass set to 25 u, melted the middle of the stack at 5000 K, held it at 3200 K for 4.5 ps, cooled it to 1400 K in 9 ps and then to 100 K, and relaxed it. r²SCAN at 500 eV (PAW, Γ point, dipole correction) then relaxed it for up to 12 steps, towards 0.12 eV/Å. Atoms tagged 0 stayed where the potentials put them, and those tagged 2 moved as one body. The undoped stacks' and crystalline oxides' values were calculated beforehand in the DFT code, with the same PAW files. A threshold shift is the vacuum step of a blank, which is the same stack with a layer of HfO₂, less this stack's.", "check_against_measurements": "This method missed its check: for six elements, differences between mean shifts were 0.32 V off, where 0.25 was allowed and predicting no change gives 0.44. That supports a large change's direction, and not its size. The other quantities are unchecked. No measured shift was compared for Sn. No measured shift was compared for Zr.", "limits": "There is no silicon channel, gate metal or fixed charge, and the layer was put at the interface by hand. The potentials have no explicit long-range electrostatics. PET-MAD's energies favour large dipoles more than r²SCAN's do, so it probably exaggerates differences between layers. The slab's free faces can set its gap. The melt's height is fixed by an assumed volume for each oxide, which the added thickness mostly repeats.", "note": "This is one small glass. Its step scatters from glass to glass by 0.6 to 1.2 V, depending on the layer, so only the mean of many is a prediction. A state's shares are as the DFT code divides it among the atoms, and another division would give other shares.", "zero_of_the_shifts": "The blank only adds HfO₂ to HfO₂, which should shift nothing, yet its vacuum step lies 0.26 ± 0.05 V from that of the stack with no layer, for an unknown cause. So the zero of these shifts is unsure by about that much, and those from the blank were mostly more negative than the measured ones. This layer's mean shift is negative from the blank and positive from the stack with no layer, so the calculation doesn't show which way it moves a threshold.", "threshold_shift_of_all_cells_V": {"mean": -0.092, "standard_error": 0.066, "cells": 121, "mean_from_the_stack_with_no_layer": 0.193}, "r2SCAN": {"vacuum_step_hafnia_less_silica_eV": -1.308, "slab_gap_eV": 2.805, "highest_filled_state_shares": {"Si": 0.0, "O": 0.93, "Hf": 0.07, "Sn": 0.0, "Zr": 0.0}, "lowest_empty_state_shares": {"Si": 0.02, "O": 0.54, "Hf": 0.04, "Sn": 0.36, "Zr": 0.04}, "threshold_shift_V": -0.11, "largest_force_left_eV_per_angstrom": 0.115, "dopants": {"Sn": {"effective_coordination_number": 4.41, "oxygen_bond_angstrom": 1.997, "share_of_its_oxygens_on_Si": 0.17, "share_of_its_oxygens_on_Hf": 0.67}, "Zr": {"effective_coordination_number": 5.6, "oxygen_bond_angstrom": 2.083, "share_of_its_oxygens_on_Si": 0.26, "share_of_its_oxygens_on_Hf": 0.58}}, "Si_O_Si_bridges": 43, "oxygens_on_one_Si": 10, "O_O_bonds": 0}, "structure_from_the_learned_potentials": {"cell_angstrom": [10.5, 10.5, 29.0], "elements": "Si O O Si Si Si Si O O Si Si O Si O O O O O O Si O O Si O O O O Si O Si O Si O O O O O O Si O O O Si O Si O Si Si O Si O Si Si O O Si O O O O O O O Si O Si O O O O O O O O O Hf Hf Hf O O O Hf O Hf O Hf O Hf Hf Hf O O O Hf O O Hf Hf O O Hf Hf O O O Hf O O Hf O O Hf O O O O O Hf Hf O O Hf O O Hf O O Hf Hf O O O O O O O O O O O Hf O O O O O O O O O O Sn Zr Sn O O Sn O O O Zr Sn O Zr O O O Zr", "tags": "000110000011010101110110011001011111011101001111100011011110010010101010121212222212222122112112112121211122111211212122112212222111211211211122111111111111111111111111", "positions_angstrom": [[0.76, 0.581, 5.786], [4.452, 4.374, 7.952], [8.65, 3.185, 6.675], [3.737, 3.53, 12.102], [10.018, 4.568, 10.414], [4.683, 7.5, 6.485], [5.706, 1.906, 5.878], [0.191, 9.733, 6.493], [2.17, 0.05, 5.134], [8.631, 1.666, 6.086], [6.302, 7.151, 10.509], [4.753, 6.944, 10.152], [9.533, 9.768, 7.635], [9.799, 1.827, 15.927], [4.379, 6.017, 5.873], [0.227, 3.264, 11.141], [1.183, 1.844, 6.711], [1.794, 0.125, 10.681], [8.665, 4.738, 11.265], [10.346, 2.072, 12.206], [5.341, 3.475, 5.614], [5.751, 10.199, 9.207], [8.058, 5.71, 12.394], [3.704, 10.429, 7.389], [3.813, 7.754, 7.841], [4.318, 10.175, 11.399], [0.397, 5.939, 10.524], [9.352, 4.511, 7.279], [2.787, 3.875, 5.975], [10.332, 7.531, 13.521], [4.206, 8.718, 5.495], [9.867, 6.658, 16.361], [10.269, 10.11, 9.017], [9.096, 6.912, 12.697], [9.902, 0.719, 11.409], [7.211, 2.648, 14.971], [7.197, 1.58, 5.336], [6.534, 8.64, 11.088], [3.285, 4.266, 9.076], [6.666, 6.202, 11.758], [8.646, 0.603, 7.328], [3.914, 3.984, 10.537], [1.56, 3.396, 6.923], [2.054, 3.38, 8.468], [3.414, 7.126, 9.287], [6.78, 0.676, 11.544], [1.024, 7.333, 11.059], [3.231, 0.795, 10.928], [2.323, 7.864, 10.239], [7.62, 7.162, 7.634], [9.89, 1.242, 5.093], [4.726, 0.668, 8.419], [5.853, 10.072, 10.834], [2.67, 4.638, 12.713], [8.622, 8.436, 7.631], [0.258, 10.144, 10.536], [7.194, 6.861, 9.179], [3.813, 1.402, 9.526], [5.011, 3.433, 13.099], [9.582, 4.357, 8.875], [0.354, 4.46, 6.644], [0.021, 8.611, 11.007], [4.675, 0.869, 5.159], [4.265, 4.461, 6.328], [0.169, 6.667, 14.932], [3.661, 10.243, 5.763], [2.652, 5.743, 9.046], [8.454, 5.859, 7.05], [1.211, 7.176, 12.697], [5.608, 1.663, 7.496], [8.995, 2.464, 13.093], [6.298, 7.531, 6.747], [2.606, 3.601, 18.378], [6.357, 1.588, 23.905], [6.615, 9.559, 17.595], [4.919, 1.587, 22.379], [5.181, 2.903, 15.092], [10.175, 5.082, 22.375], [6.032, 10.336, 22.092], [8.802, 5.081, 23.843], [3.506, 6.842, 21.9], [10.169, 1.586, 22.376], [10.326, 1.727, 20.139], [4.917, 8.588, 22.385], [3.504, 10.34, 21.897], [7.505, 10.335, 23.477], [8.764, 3.327, 21.892], [1.108, 7.125, 19.674], [7.507, 6.835, 23.477], [7.508, 3.332, 23.475], [1.797, 8.52, 20.836], [5.522, 4.802, 15.897], [3.546, 8.592, 23.857], [9.152, 4.963, 18.662], [9.688, 10.327, 17.552], [8.757, 6.837, 21.892], [2.836, 9.89, 19.997], [6.004, 10.165, 19.454], [1.105, 8.587, 23.904], [5.16, 5.096, 20.318], [2.255, 6.837, 23.482], [6.357, 3.5, 19.822], [6.04, 3.335, 22.084], [4.004, 9.188, 15.721], [9.206, 8.137, 16.48], [1.251, 3.157, 19.817], [0.791, 3.334, 22.084], [6.363, 5.083, 23.905], [9.281, 1.626, 18.425], [5.107, 1.473, 16.601], [1.843, 8.86, 18.369], [2.256, 3.335, 23.478], [3.077, 3.155, 15.219], [2.714, 6.166, 19.116], [0.784, 6.837, 22.091], [5.28, 6.602, 18.035], [0.782, 10.338, 22.091], [5.826, 9.92, 15.761], [2.252, 10.338, 23.481], [8.798, 8.587, 23.847], [5.494, 0.87, 14.184], [6.345, 6.74, 19.798], [3.548, 1.587, 23.853], [3.513, 3.333, 21.896], [3.73, 5.246, 17.791], [6.032, 6.838, 22.093], [1.111, 5.084, 23.904], [10.169, 8.588, 22.377], [4.924, 5.084, 22.38], [0.096, 6.324, 17.765], [7.928, 3.2, 18.472], [9.867, 8.214, 19.817], [8.754, 10.338, 21.89], [5.13, 3.639, 18.267], [4.126, 10.36, 18.422], [6.358, 8.586, 23.907], [2.446, 1.434, 19.804], [5.368, 1.626, 20.059], [1.105, 1.59, 23.906], [4.681, 8.756, 20.278], [8.57, 8.865, 18.531], [10.448, 3.392, 18.241], [3.551, 5.086, 23.849], [8.798, 1.582, 23.85], [0.928, 1.721, 13.349], [8.767, 5.362, 16.345], [7.79, 6.808, 18.161], [7.811, 10.388, 14.846], [2.337, 1.271, 17.005], [7.926, 4.97, 13.805], [0.5, 3.946, 14.911], [2.544, 9.776, 16.8], [8.915, 3.652, 14.9], [6.549, 6.43, 16.428], [0.108, 5.119, 20.16], [6.449, 7.988, 15.318], [2.214, 4.926, 14.589], [2.8, 5.907, 16.136], [7.918, 0.446, 19.282], [9.983, 9.041, 13.83], [7.266, 1.182, 13.393], [9.649, 9.997, 15.541], [7.164, 8.565, 20.024], [3.896, 1.959, 18.233], [1.143, 10.264, 15.426], [7.636, 5.16, 20.018], [3.14, 2.017, 11.966], [1.298, 1.943, 15.304]]}, "structure_after_r2SCAN": {"cell_angstrom": [10.5, 10.5, 29.0], "elements": "Si O O Si Si Si Si O O Si Si O Si O O O O O O Si O O Si O O O O Si O Si O Si O O O O O O Si O O O Si O Si O Si Si O Si O Si Si O O Si O O O O O O O Si O Si O O O O O O O O O Hf Hf Hf O O O Hf O Hf O Hf O Hf Hf Hf O O O Hf O O Hf Hf O O Hf Hf O O O Hf O O Hf O O Hf O O O O O Hf Hf O O Hf O O Hf O O Hf Hf O O O O O O O O O O O Hf O O O O O O O O O O Sn Zr Sn O O Sn O O O Zr Sn O Zr O O O Zr", "tags": "000110000011010101110110011001011111011101001111100011011110010010101010121212222212222122112112112121211122111211212122112212222111211211211122111111111111111111111111", "positions_angstrom": [[0.76, 0.581, 5.786], [4.452, 4.374, 7.952], [8.65, 3.185, 6.675], [3.668, 3.548, 12.079], [9.953, 4.599, 10.412], [4.683, 7.5, 6.485], [5.706, 1.906, 5.878], [0.191, 9.733, 6.493], [2.17, 0.05, 5.134], [8.631, 1.666, 6.086], [6.232, 7.171, 10.474], [4.683, 6.984, 10.138], [9.533, 9.768, 7.635], [9.53, 1.88, 15.773], [4.379, 6.017, 5.873], [0.128, 3.304, 11.155], [1.183, 1.844, 6.711], [1.745, 0.148, 10.683], [8.556, 4.761, 11.181], [10.166, 2.092, 12.154], [5.341, 3.475, 5.614], [5.722, 10.164, 9.189], [7.926, 5.71, 12.306], [3.704, 10.429, 7.389], [3.813, 7.754, 7.841], [4.252, 10.151, 11.37], [0.337, 5.962, 10.542], [9.352, 4.511, 7.279], [2.787, 3.875, 5.975], [10.111, 7.582, 13.475], [4.206, 8.718, 5.495], [9.471, 6.753, 16.294], [10.286, 10.077, 9.0], [8.947, 6.923, 12.586], [9.792, 0.758, 11.302], [6.993, 2.717, 14.998], [7.197, 1.58, 5.336], [6.488, 8.642, 11.092], [3.271, 4.283, 9.062], [6.523, 6.178, 11.699], [8.646, 0.603, 7.328], [3.886, 4.012, 10.527], [1.56, 3.396, 6.923], [2.054, 3.38, 8.468], [3.351, 7.142, 9.274], [6.665, 0.713, 11.505], [0.954, 7.354, 11.091], [3.189, 0.803, 10.916], [2.255, 7.851, 10.252], [7.62, 7.162, 7.634], [9.89, 1.242, 5.093], [4.726, 0.668, 8.419], [5.792, 10.059, 10.816], [2.581, 4.648, 12.67], [8.622, 8.436, 7.631], [0.213, 10.172, 10.529], [7.159, 6.88, 9.17], [3.811, 1.404, 9.525], [4.928, 3.46, 13.088], [9.582, 4.357, 8.875], [0.354, 4.46, 6.644], [-0.024, 8.652, 11.041], [4.675, 0.869, 5.159], [4.265, 4.461, 6.328], [-0.172, 6.756, 14.915], [3.661, 10.243, 5.763], [2.613, 5.75, 9.009], [8.454, 5.859, 7.05], [1.052, 7.192, 12.747], [5.608, 1.663, 7.496], [8.819, 2.473, 13.045], [6.298, 7.531, 6.747], [2.149, 3.694, 18.325], [5.663, 1.671, 23.729], [6.141, 9.577, 17.477], [4.225, 1.67, 22.203], [4.962, 2.988, 15.117], [9.48, 5.165, 22.199], [5.337, 10.418, 21.916], [8.108, 5.164, 23.667], [2.811, 6.925, 21.723], [9.475, 1.669, 22.2], [9.756, 1.813, 20.002], [4.222, 8.671, 22.208], [2.809, 10.423, 21.72], [6.81, 10.418, 23.301], [8.069, 3.409, 21.715], [0.541, 7.183, 19.613], [6.813, 6.917, 23.301], [6.813, 3.414, 23.299], [1.23, 8.622, 20.708], [5.274, 4.907, 15.762], [2.852, 8.675, 23.681], [8.643, 5.024, 18.517], [9.205, 10.423, 17.432], [8.063, 6.919, 21.716], [2.254, 9.949, 19.805], [5.471, 10.233, 19.304], [0.411, 8.67, 23.728], [4.586, 5.174, 20.113], [1.56, 6.919, 23.305], [5.837, 3.57, 19.676], [5.346, 3.418, 21.908], [3.642, 9.275, 15.536], [8.788, 8.224, 16.396], [0.738, 3.211, 19.703], [0.096, 3.417, 21.908], [5.668, 5.166, 23.728], [8.766, 1.712, 18.282], [4.798, 1.5, 16.562], [1.314, 8.926, 18.193], [1.562, 3.417, 23.302], [2.846, 3.209, 15.197], [2.176, 6.298, 19.038], [0.089, 6.919, 21.915], [4.838, 6.721, 17.922], [0.087, 10.42, 21.914], [5.468, 9.998, 15.609], [1.558, 10.42, 23.305], [8.104, 8.669, 23.671], [5.217, 0.979, 14.119], [5.871, 6.811, 19.712], [2.853, 1.67, 23.677], [2.818, 3.416, 21.719], [3.273, 5.357, 17.816], [5.338, 6.92, 21.917], [0.416, 5.167, 23.728], [9.474, 8.67, 22.201], [4.229, 5.167, 22.204], [-0.362, 6.427, 17.724], [7.426, 3.282, 18.34], [9.32, 8.352, 19.76], [8.059, 10.42, 21.714], [4.679, 3.714, 18.069], [3.619, 10.413, 18.257], [5.664, 8.668, 23.731], [1.891, 1.499, 19.617], [4.8, 1.714, 19.889], [0.411, 1.673, 23.729], [4.09, 8.859, 20.122], [8.073, 8.968, 18.403], [9.97, 3.463, 18.094], [2.857, 5.168, 23.673], [8.103, 1.664, 23.674], [0.79, 1.717, 13.243], [8.409, 5.437, 16.261], [7.346, 6.891, 18.06], [7.502, 10.459, 14.748], [1.971, 1.297, 16.855], [7.759, 4.968, 13.701], [0.288, 4.006, 14.795], [2.197, 9.777, 16.67], [8.694, 3.721, 14.877], [6.127, 6.571, 16.338], [-0.467, 5.188, 20.038], [6.102, 8.078, 15.172], [2.029, 4.963, 14.506], [2.474, 5.972, 16.076], [7.371, 0.557, 19.114], [9.684, 9.082, 13.734], [6.997, 1.319, 13.351], [9.327, 10.04, 15.436], [6.615, 8.658, 19.884], [3.427, 2.04, 18.091], [0.802, 10.293, 15.324], [7.104, 5.213, 19.873], [3.086, 2.031, 11.944], [1.018, 1.993, 15.183]]}, "run_times": ["melt and quench of 2 cells with the learned potential PET-MAD, 64 runs (168 atoms): 2,034 to 7,077 s each on 4 vCPUs (AMD EPYC, Intel Xeon).", "r²SCAN relaxation, 127 runs (168 atoms): 129 to 1,223 s each on 16 vCPUs (AMD EPYC, Intel Xeon).", "HSE06 single point, 4 runs (168 atoms): 592 to 696 s each on 16 vCPUs (AMD EPYC, Intel Xeon)."]}